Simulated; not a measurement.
{"formula": "Pd5CuAs", "space_group": "P4/mmm", "property": "electric field gradients and quadrupole couplings", "method": {"name": "r²SCAN", "program": "dft", "known_error": "In our tests on 74 crystals, 83 quadrupole couplings of various elements lay typically 10% from the measured ones, and within 25% four times in five, though small ones can be far off."}, "notes": ["The gradients are for atoms at rest. Vzz is the tensor's principal value of largest size. A coupling is the size of eQVzz/h, for the isotope's tabulated quadrupole moment Q (Stone, IAEA, INDC(NDS)-0833, 2021). A site's number counts its element's sites in the structure's order."], "caution": "Some of these results are doubtful; see the notes after them.", "values": {"sites": {"Pd1": {"Vzz_1e21_V_per_m2": null}, "Pd2": {"Vzz_1e21_V_per_m2": null}, "Cu": {"Vzz_1e21_V_per_m2": 0.58, "asymmetry": 0.0, "Vzz_axis": "along c", "isotope": "63Cu", "quadrupole_coupling_size_MHz": 3.08, "highest_NQR_line_MHz": 1.54}, "As": {"Vzz_1e21_V_per_m2": 0.69, "asymmetry": 0.0, "isotope": "75As", "quadrupole_coupling_size_MHz": 5.2, "highest_NQR_line_MHz": 2.6}}}, "structure": {"cell": {"a": 3.952, "c": 6.81}, "sites": [["Pd", "1a", 0, 0, 0], ["Pd", "4i", 0, 0.5, 0.279], ["Cu", "1c", 0.5, 0.5, 0], ["As", "1b", 0, 0, 0.5]], "relaxed_in": "r²SCAN", "starting_structure": "a calculated one from the Alexandria database"}, "ground_state": {"method": "r²SCAN", "program": "dft", "energy_above_hull_meV_per_atom": 13, "magnetic_order": "none"}, "notes_on_the_results": {"notes": ["In 10²¹ V/m², Vzz comes out as −2.07 (asymmetry 0.00) at Pd1 and −2.85 (asymmetry 0.38) at Pd2. That isn't given as a value, since it's what is left of large parts that cancel, on which our codes have disagreed.", "At Cu, a coarser mesh of k-points changes the gradient by 15%.", "By Löwdin's projections, Cu's d orbitals hold 9.77 electrons, and dxy + dx²−y² − (dxz + dyz)/2 − dz² is +0.01, with z along the axis of Vzz. These counts move charge from anions to cations, so they compare only between sites with like neighbours, and to about 0.03 electron. A positive imbalance makes Vzz more positive, but uneven p orbitals, which aren't counted, often outweigh it.", "At As, a coarser mesh of k-points may change the gradient by up to a quarter, or by 0.04 × 10²¹ V/m² where it is small."]}, "run_times": {"this_property": ["r²SCAN single point with electric field gradients (7 atoms, 3,600 k-points): 14 s on 16 vCPUs (AMD EPYC).", "r²SCAN single point with electric field gradients (7 atoms, 1,728 k-points): 27 s on 4 vCPUs (AMD EPYC).", "r²SCAN single point (7 atoms, 810 k-points): 23 s on 4 vCPUs (AMD EPYC).", "Together these used 7.1 vCPU-minutes."]}}